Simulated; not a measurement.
{"material": "amorphous SiO₂/largely crystalline HfO₂ with an oxide layer of 75% Nb and 25% Y", "family": "dipole layers between amorphous silica and largely crystalline hafnia", "design": {"dopant": "Y", "codopant": "Nb", "share": 75}, "added_cations_1e14_per_cm2": {"Nb": 5.44, "Y": 1.81}, "method": "Learned potentials made this structure. NEP89 quenched the two films, and PET-MAD relaxed them, and then, with every mass set to 25 u, melted the middle of the stack at 5000 K, held it at 3200 K for 4.5 ps, cooled it to 1400 K in 9 ps and then to 100 K, and relaxed it. r²SCAN at 500 eV (PAW, Γ point, dipole correction) then relaxed it for up to 12 steps, towards 0.12 eV/Å. Atoms tagged 0 stayed where the potentials put them, and those tagged 2 moved as one body. The undoped stacks' and crystalline oxides' values were calculated beforehand in the DFT code, with the same PAW files. A threshold shift is the vacuum step of a blank, which is the same stack with a layer of HfO₂, less this stack's.", "check_against_measurements": "This method missed its check: for six elements, differences between mean shifts were 0.32 V off, where 0.25 was allowed and predicting no change gives 0.44. That supports a large change's direction, and not its size. The other quantities are unchecked. No measured shift was compared for Nb. Measured with Y alone, in other stacks: −0.14 V for 0.1 nm of its oxide, and −0.22 V for 0.7 nm (Zheng et al., IEEE Transactions on Electron Devices, 2022).", "limits": "There is no silicon channel, gate metal or fixed charge, and the layer was put at the interface by hand. The potentials have no explicit long-range electrostatics. PET-MAD's energies favour large dipoles more than r²SCAN's do, so it probably exaggerates differences between layers. The slab's free faces can set its gap. The melt's height is fixed by an assumed volume for each oxide, which the added thickness mostly repeats.", "note": "This is one small glass. Its step scatters from glass to glass by 0.6 to 1.2 V, depending on the layer, so only the mean of many is a prediction. A state's shares are as the DFT code divides it among the atoms, and another division would give other shares.", "zero_of_the_shifts": "The blank only adds HfO₂ to HfO₂, which should shift nothing, yet its vacuum step lies 0.26 ± 0.05 V from that of the stack with no layer, for an unknown cause. So the zero of these shifts is unsure by about that much, and those from the blank were mostly more negative than the measured ones. This layer's mean shift is negative from the blank and positive from the stack with no layer, so the calculation doesn't show which way it moves a threshold.", "threshold_shift_of_all_cells_V": {"mean": -0.268, "standard_error": 0.062, "cells": 126, "mean_from_the_stack_with_no_layer": 0.007}, "r2SCAN": {"vacuum_step_hafnia_less_silica_eV": -1.025, "slab_gap_eV": 3.198, "highest_filled_state_shares": {"O": 0.94, "Si": 0.01, "Hf": 0.03, "Nb": 0.0, "Y": 0.02}, "lowest_empty_state_shares": {"O": 0.3, "Si": 0.0, "Hf": 0.04, "Nb": 0.65, "Y": 0.01}, "threshold_shift_V": -0.837, "largest_force_left_eV_per_angstrom": 0.339, "dopants": {"Nb": {"effective_coordination_number": 5.14, "oxygen_bond_angstrom": 1.942, "share_of_its_oxygens_on_Si": 0.21, "share_of_its_oxygens_on_Hf": 0.64}, "Y": {"effective_coordination_number": 4.22, "oxygen_bond_angstrom": 2.242, "share_of_its_oxygens_on_Si": 0.2, "share_of_its_oxygens_on_Hf": 0.7}}, "Si_O_Si_bridges": 43, "oxygens_on_one_Si": 9, "O_O_bonds": 0}, "structure_from_the_learned_potentials": {"cell_angstrom": [10.5, 10.5, 30.0], "elements": "O O O O Si O Si O O O O O Si O O Si Si Si O Si Si O O O Si O Si O O Si O O O Si O O O O O Si Si O O Si O O O O O Si Si O O O O O O Si Si O Si O O O Si Si O O Si O O Si O Hf Hf O O O O O O O O O O O O Hf O O Hf Hf O O O Hf Hf O O Hf O Hf Hf O Hf Hf Hf Hf O O Hf O Hf O O O O O O O O O O Hf O O O O Hf Hf Hf Hf O O O O Hf O Hf O O Hf O O O Nb O Nb O O O O O Nb Y O O O O O Nb Nb O O O Nb O O O Y", "tags": "01001111001000010100011011110001001000001110110010001011111100011010110121211222221112211222122211121112112111222212111121112122211212222221211111111111111111111111111111", "positions_angstrom": [[7.958, 3.794, 7.827], [5.957, 8.624, 10.309], [5.118, 6.359, 5.527], [9.864, 5.05, 6.276], [2.82, 10.006, 9.478], [0.792, 3.083, 9.994], [3.065, 4.818, 11.024], [9.174, 0.03, 12.712], [9.252, 0.925, 7.978], [0.346, 1.408, 5.845], [4.458, 5.525, 11.381], [6.62, 9.999, 7.841], [1.799, 3.466, 8.789], [5.679, 4.941, 7.616], [5.818, 0.955, 5.668], [2.816, 9.774, 13.323], [1.825, 1.175, 6.523], [5.553, 8.836, 11.89], [1.164, 7.209, 6.734], [4.845, 2.131, 6.218], [5.746, 4.946, 5.983], [6.38, 3.241, 9.872], [7.237, 1.967, 12.269], [1.703, 10.051, 6.528], [1.004, 3.166, 11.605], [3.962, 9.098, 12.254], [8.108, 5.251, 11.385], [0.17, 4.432, 12.163], [5.318, 7.782, 7.856], [0.31, 5.913, 7.308], [3.46, 8.271, 6.182], [2.028, 6.053, 11.356], [8.858, 8.914, 9.007], [5.643, 9.071, 8.79], [2.295, 0.612, 10.364], [2.117, 8.838, 8.607], [7.311, 4.863, 5.518], [4.976, 3.59, 5.466], [1.847, 2.175, 7.811], [2.095, 8.552, 7.008], [9.274, 7.39, 9.64], [1.362, 9.954, 12.551], [7.942, 1.054, 10.053], [9.296, 1.217, 6.349], [0.257, 10.482, 16.107], [3.125, 4.139, 9.517], [4.357, 10.012, 9.108], [9.771, 6.56, 8.333], [8.574, 3.763, 10.886], [6.4, 3.652, 8.3], [5.002, 7.804, 6.256], [8.697, 2.614, 5.772], [10.334, 7.413, 10.877], [8.28, 0.032, 5.799], [10.282, 0.03, 10.384], [0.439, 1.856, 12.307], [4.95, 5.715, 14.067], [9.049, 0.06, 9.339], [7.623, 0.551, 12.993], [2.276, 8.868, 14.576], [6.719, 10.214, 6.203], [3.318, 1.574, 5.945], [5.481, 2.404, 7.728], [8.934, 6.014, 12.577], [0.117, 0.314, 11.948], [8.514, 4.124, 6.33], [2.565, 3.55, 11.938], [6.064, 8.851, 5.579], [7.544, 2.488, 10.757], [6.057, 7.436, 12.592], [1.253, 4.799, 8.04], [5.465, 5.865, 12.587], [6.262, 2.434, 22.71], [8.754, 9.491, 20.423], [7.727, 2.432, 24.102], [10.074, 7.528, 20.745], [7.486, 0.038, 17.648], [1.009, 5.934, 22.713], [1.009, 9.439, 22.71], [1.012, 2.438, 22.72], [8.985, 9.448, 22.512], [3.773, 7.688, 24.469], [7.592, 4.232, 20.744], [0.545, 4.403, 17.007], [7.408, 0.564, 14.569], [6.579, 4.18, 24.532], [3.736, 9.449, 22.513], [0.927, 0.73, 19.268], [2.332, 4.168, 20.654], [3.771, 4.186, 24.479], [5.149, 7.683, 23.003], [7.732, 5.931, 24.101], [7.569, 0.581, 20.316], [1.334, 7.687, 24.522], [8.987, 2.435, 22.52], [5.143, 0.685, 23.002], [8.645, 0.409, 16.118], [4.849, 0.727, 20.776], [6.21, 4.228, 17.355], [10.393, 0.687, 23.004], [2.042, 2.415, 18.848], [5.481, 5.495, 15.995], [3.616, 9.497, 20.374], [6.584, 7.682, 24.528], [3.315, 5.985, 20.45], [5.992, 0.808, 18.692], [7.732, 9.436, 24.099], [3.449, 2.43, 20.427], [2.31, 0.696, 20.727], [2.154, 9.57, 18.821], [2.481, 5.934, 24.099], [6.259, 9.434, 22.713], [2.48, 2.436, 24.107], [9.019, 4.186, 24.476], [1.782, 5.993, 19.016], [1.327, 0.684, 24.531], [10.099, 4.248, 20.869], [9.654, 5.563, 18.817], [4.841, 7.66, 20.817], [7.604, 5.609, 15.49], [9.018, 0.684, 24.477], [7.629, 7.858, 20.101], [4.881, 4.171, 20.913], [5.892, 7.477, 18.908], [6.576, 0.685, 24.528], [4.835, 2.6, 18.976], [3.769, 0.687, 24.475], [1.331, 4.188, 24.534], [10.396, 7.687, 23.0], [8.679, 2.388, 20.411], [0.965, 7.888, 19.073], [10.395, 4.184, 23.008], [5.774, 7.211, 16.94], [8.986, 5.937, 22.516], [9.023, 7.688, 24.469], [3.739, 5.932, 22.516], [2.48, 9.439, 24.097], [3.736, 2.439, 22.521], [5.144, 4.181, 23.007], [10.096, 9.535, 18.955], [6.26, 5.93, 22.717], [0.854, 4.142, 19.166], [4.688, 5.795, 18.996], [4.815, 0.974, 16.923], [10.445, 7.544, 13.861], [8.681, 5.927, 20.339], [3.601, 0.563, 13.932], [4.114, 1.767, 15.404], [5.168, 3.116, 15.023], [10.116, 0.73, 20.897], [1.378, 5.41, 14.205], [8.057, 6.391, 10.196], [7.327, 2.653, 18.876], [1.914, 4.533, 15.728], [8.515, 4.161, 16.963], [6.571, 9.936, 12.435], [2.346, 7.821, 20.61], [7.201, 5.81, 19.032], [2.447, 2.707, 15.586], [8.88, 2.333, 16.155], [6.065, 4.138, 19.314], [0.447, 6.285, 12.447], [10.034, 2.423, 18.945], [3.423, 5.3, 16.391], [8.997, 8.804, 15.495], [0.51, 8.746, 15.488], [5.127, 9.418, 18.932], [6.736, 4.972, 12.183], [0.828, 7.746, 16.98], [8.155, 7.249, 14.262]]}, "structure_after_r2SCAN": {"cell_angstrom": [10.5, 10.5, 30.0], "elements": "O O O O Si O Si O O O O O Si O O Si Si Si O Si Si O O O Si O Si O O Si O O O Si O O O O O Si Si O O Si O O O O O Si Si O O O O O O Si Si O Si O O O Si Si O O Si O O Si O Hf Hf O O O O O O O O O O O O Hf O O Hf Hf O O O Hf Hf O O Hf O Hf Hf O Hf Hf Hf Hf O O Hf O Hf O O O O O O O O O O Hf O O O O Hf Hf Hf Hf O O O O Hf O Hf O O Hf O O O Nb O Nb O O O O O Nb Y O O O O O Nb Nb O O O Nb O O O Y", "tags": "01001111001000010100011011110001001000001110110010001011111100011010110121211222221112211222122211121112112111222212111121112122211212222221211111111111111111111111111111", "positions_angstrom": [[7.958, 3.794, 7.827], [6.054, 8.613, 10.263], [5.118, 6.359, 5.527], [9.864, 5.05, 6.276], [2.823, 10.0, 9.479], [0.823, 3.115, 10.023], [3.106, 4.801, 10.897], [9.262, 0.005, 12.663], [9.252, 0.925, 7.978], [0.346, 1.408, 5.845], [4.468, 5.569, 11.258], [6.62, 9.999, 7.841], [1.799, 3.466, 8.789], [5.679, 4.941, 7.616], [5.818, 0.955, 5.668], [2.934, 9.795, 13.14], [1.825, 1.175, 6.523], [5.636, 8.809, 11.821], [1.164, 7.209, 6.734], [4.845, 2.131, 6.218], [5.746, 4.946, 5.983], [6.405, 3.23, 9.871], [7.335, 1.928, 12.242], [1.703, 10.051, 6.528], [1.083, 3.173, 11.628], [4.041, 9.083, 12.078], [8.138, 5.243, 11.332], [0.258, 4.389, 12.291], [5.318, 7.782, 7.856], [0.31, 5.913, 7.308], [3.46, 8.271, 6.182], [1.966, 5.958, 11.041], [8.858, 8.914, 9.007], [5.643, 9.071, 8.79], [2.318, 0.607, 10.377], [2.117, 8.838, 8.607], [7.311, 4.863, 5.518], [4.976, 3.59, 5.466], [1.847, 2.175, 7.811], [2.095, 8.552, 7.008], [9.276, 7.404, 9.617], [1.409, 9.915, 12.492], [7.95, 1.035, 10.031], [9.296, 1.217, 6.349], [0.397, 10.66, 15.784], [3.192, 4.063, 9.429], [4.357, 10.012, 9.108], [9.771, 6.56, 8.333], [8.628, 3.755, 10.846], [6.4, 3.652, 8.3], [5.002, 7.804, 6.256], [8.697, 2.614, 5.772], [10.359, 7.481, 10.812], [8.28, 0.032, 5.799], [10.324, 0.051, 10.323], [0.54, 1.831, 12.292], [4.847, 5.652, 13.92], [9.058, 0.049, 9.323], [7.716, 0.52, 12.959], [2.511, 8.889, 14.417], [6.719, 10.214, 6.203], [3.318, 1.574, 5.945], [5.481, 2.404, 7.728], [9.008, 6.002, 12.485], [0.196, 0.313, 11.875], [8.514, 4.124, 6.33], [2.66, 3.562, 11.882], [6.064, 8.851, 5.579], [7.588, 2.479, 10.733], [6.079, 7.401, 12.535], [1.253, 4.799, 8.04], [5.476, 5.831, 12.485], [6.236, 2.794, 22.157], [8.67, 10.0, 19.727], [7.701, 2.791, 23.55], [10.122, 7.784, 20.175], [7.758, 0.104, 17.739], [0.983, 6.294, 22.16], [0.983, 9.798, 22.157], [0.986, 2.797, 22.167], [8.959, 9.807, 21.959], [3.747, 8.047, 23.916], [7.575, 4.604, 20.215], [0.712, 4.613, 16.458], [7.45, 0.463, 14.526], [6.553, 4.539, 23.979], [3.71, 9.808, 21.96], [0.979, 1.061, 18.699], [2.344, 4.494, 20.112], [3.745, 4.546, 23.926], [5.123, 8.042, 22.45], [7.706, 6.291, 23.548], [7.517, 1.111, 20.047], [1.308, 8.046, 23.969], [8.961, 2.795, 21.968], [5.117, 1.044, 22.449], [8.797, 0.426, 16.001], [4.837, 1.087, 20.245], [6.195, 4.492, 16.842], [10.367, 1.047, 22.452], [2.109, 2.737, 18.28], [5.546, 6.001, 15.778], [3.605, 9.832, 19.847], [6.558, 8.042, 23.975], [3.373, 6.306, 19.893], [6.048, 1.166, 18.379], [7.706, 9.795, 23.546], [3.446, 2.776, 19.886], [2.31, 1.04, 20.185], [2.214, 9.89, 18.294], [2.455, 6.294, 23.546], [6.233, 9.793, 22.16], [2.454, 2.795, 23.554], [8.993, 4.546, 23.923], [1.834, 6.318, 18.524], [1.302, 1.044, 23.978], [10.099, 4.597, 20.317], [9.682, 5.818, 18.239], [4.863, 7.987, 20.28], [7.581, 5.92, 15.137], [8.992, 1.043, 23.924], [7.698, 8.218, 19.643], [4.866, 4.59, 20.357], [5.997, 7.91, 18.47], [6.55, 1.044, 23.975], [4.913, 2.949, 18.516], [3.744, 1.047, 23.922], [1.305, 4.548, 23.981], [10.37, 8.047, 22.447], [8.737, 2.803, 19.887], [1.014, 8.207, 18.626], [10.369, 4.543, 22.455], [5.918, 7.79, 16.487], [8.96, 6.297, 21.963], [8.998, 8.048, 23.916], [3.713, 6.292, 21.963], [2.454, 9.798, 23.544], [3.71, 2.799, 21.968], [5.118, 4.54, 22.454], [10.176, 9.861, 18.411], [6.234, 6.29, 22.164], [0.904, 4.469, 18.603], [4.8, 6.179, 18.418], [5.193, 1.24, 16.516], [10.501, 7.666, 13.638], [8.75, 6.287, 19.769], [3.7, 0.618, 13.632], [4.416, 1.887, 14.943], [5.578, 2.917, 14.231], [10.107, 1.079, 20.301], [1.761, 5.807, 13.813], [8.059, 6.401, 10.164], [7.415, 3.025, 18.32], [2.189, 4.8, 15.323], [8.505, 4.251, 16.458], [6.709, 9.838, 12.412], [2.388, 8.147, 20.124], [7.264, 6.186, 18.469], [2.879, 3.052, 15.14], [8.902, 2.349, 15.829], [6.108, 4.525, 18.816], [0.521, 6.284, 12.306], [10.088, 2.778, 18.395], [3.494, 5.668, 16.192], [9.134, 8.928, 15.336], [0.657, 8.903, 15.142], [5.161, 9.791, 18.494], [6.757, 4.953, 12.102], [0.933, 7.886, 16.595], [8.233, 7.55, 13.972]]}, "run_times": ["melt and quench of 2 cells with the learned potential PET-MAD, 64 runs (170 atoms): 3,307 to 7,091 s each on 4 vCPUs (AMD EPYC, Intel Xeon).", "r²SCAN relaxation, 127 runs (170 atoms): 112 to 1,051 s each on 16 vCPUs (AMD EPYC, Intel Xeon).", "HSE06 single point, 4 runs (170 atoms): 429 to 949 s each on 16 vCPUs (AMD EPYC, Intel Xeon)."]}